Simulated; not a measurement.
{"formula": "KCrP2Se7", "space_group": "C2", "property": "refractive index and optical absorption", "method": {"name": "r²SCAN+rVV10 by independent particles, moved to HSE06's gap, without excitons, local fields, phonons or spin–orbit coupling", "program": "dft", "known_error": "We have no test on magnets, and in our tests on 54 other crystals with direct gaps over 1.2 eV, it missed the refractive index measured below the gap by 3% on average."}, "notes": ["In a magnet one shift for all transitions is crude, and those within an ion's own shell, which colour many such crystals, are missing.", "HSE06 can open a false gap in a magnetic chalcogenide, pnictide or intermetallic compound of V, Cr, Fe, Co or Ni that is really a metal, or make a real gap far too wide: in one of our tests three times the measured one.", "The onsets share the error of HSE06's gap. In our tests on 44 magnetic insulators of 3d metals, HSE06 missed the measured gap, mostly an edge of absorption, by 0.7 eV on average, and was usually too wide.", "The remaining notes are on the crystal's structure and ground state.", "Without a U, the gap in r²SCAN+rVV10 of a compound with moments on an open d shell can be several times too narrow.", "r²SCAN+rVV10 can choose the wrong magnetic order, or give one to a crystal that really has none."], "values": {"refractive_index_at_long_wavelengths": 2.56, "electronic_permittivity": 6.56, "refractive_index_at_589_nm": 2.88, "refractive_index_at_589_nm_by_polarisation": {"nearly perpendicular to the ab plane": 2.67, "along b": 2.92, "at 4° from a": 3.04}, "birefringence_at_long_wavelengths": 0.216, "birefringence_at_589_nm": 0.368, "abbe_number": null, "onset_of_direct_absorption_at_1_per_μm_eV": 2.4, "onset_above_band_gap_eV": 0.1, "onset_of_direct_absorption_at_10_per_μm_eV": 2.7, "direct_absorption_at_589_nm_per_μm": 0, "efficiency_of_an_ideal_solar_cell_0.5_μm_thick_by_direct_absorption_percent": 13.8}, "structure": {"cell": {"a": 9.055, "b": 10.125, "c": 6.545, "beta": 98.3}, "sites": [["K", "2a", 0, 0, 0], ["Cr", "2b", 0, 0.4137, 0.5], ["P", "4c", 0.2036, 0.7602, 0.578], ["Se", "2b", 0, 0.8964, 0.5], ["Se", "4c", 0.15, 0.5817, 0.7377], ["Se", "4c", 0.1554, 0.3909, 0.2107], ["Se", "4c", 0.1786, 0.2428, 0.6895]], "relaxed_in": "r²SCAN+rVV10", "starting_structure": "a calculated one from the Open Quantum Materials Database"}, "ground_state": {"method": "r²SCAN+rVV10", "program": "dft", "energy_above_hull_meV_per_atom": 5, "magnetic_order": "antiferromagnetic"}, "notes_on_the_results": {"notes": ["Every transition is moved up by 0.67 eV, which makes the least direct gap 2.36 eV, as in HSE06. The band gap in HSE06 is 2.31 eV, and without phonons nothing is absorbed between the two.", "The transition across r²SCAN+rVV10's least direct gap is weak: its Kane energy 2|p|²/m is 0.25 eV, as a mean over polarisations. The first transition at that point whose mean Kane energy is 1 eV or more lies 0.33 eV higher.", "Some polarisation reaches 1 per μm at 2.39 eV, and at 2.52 eV all of them do, a spread of 0.13 eV. The first polarisation lies along b and the last at 24° from c, 90° apart.", "Up to 9 eV, the mean ε₂, smoothed by 0.1 eV, has a peak of 7.3 at 4.3 eV.", "The mean index rises by 0.4937 from 656 to 486 nm, for an Abbe number of 3.8, which doesn't count, since the crystal absorbs at or near those wavelengths.", "Sunlight (AM1.5G) offers 8.9 mA/cm² above the band gap of 2.31 eV, of which a film 500 nm thick on a mirror, with no reflection at its front, absorbs 7.5 by direct transitions. With only the radiative loss of a perfect absorber with that gap, a film's efficiency would be 13.8%."]}, "run_times": {"this_property": ["HSE06 single point with band energies (22 atoms, 12 k-points, bands at 7 k-points, spin-polarised): 65 s on 16 vCPUs (AMD EPYC).", "r²SCAN+rVV10 single point with independent-particle optics (22 atoms, 72 k-points, 36-point k-mesh for the optics, 261 bands, k·p interpolation between the k-points, spin-polarised): 3.1 min on 16 vCPUs (Intel Xeon).", "r²SCAN+rVV10 single point with independent-particle optics (22 atoms, 72 k-points, 1 k-point for the optics, 50 empty bands, spin-polarised): 4.6 min on 16 vCPUs (Intel Xeon).", "Together these used 2.3 vCPU-hours."]}}